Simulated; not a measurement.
{"material": "amorphous Zn₇₆Ga₉Sn₈Al₇ oxide", "family": "amorphous oxide semiconductors", "design": {"base": "Zn", "second": "Ga", "second_percent": 9, "third": "Sn", "third_percent": 8, "fourth": "Al", "fourth_percent": 7}, "nominal_atomic_percent": {"Al": 3.24, "Ga": 4.17, "O": 53.7, "Sn": 3.7, "Zn": 35.19}, "method": "One cell of this glass, which learned potentials quenched from the melt and DFT then relaxed. One cell's values scatter about the glass's. Springs kept the hot anions from pairing. So fast a quench leaves more disorder than a real glass has, and the composition may really crystallise or unmix. VASP then calculated the cells in r²SCAN+rVV10 at one k-point, without spin. A cell counts as relaxed if no force is over 0.15 eV/Å. A learned potential proposes how the ions follow a strain or a field, and directions in which it slides are pinned. That can leave one cell's modulus a fifth too high. The moduli are Voigt's averages, an upper bound. Neighbours are counted within 1.32 times the cation's usual distance to its three nearest anions, and their means are over the cations. The mean bond length averages each kind of bond's median. The formation energy is from the elements' crystals and molecules, whose runs had their own cutoff and k-meshes, with no correction. The electrons' responses are plain r²SCAN's. ε∞ is from our DFT code, by perturbation theory on a 3×3×3 mesh, with the cells as VASP had relaxed them. The ions' part of κ is VASP's, with Born charges from a finite field at one k-point. The spectrum is VASP's, of independent electrons on a 3×3×3 mesh, with the empty bands raised by HSE06's shift. Tauc's line is fitted where α is 30,000 to 200,000 per cm, and no gap is given where it ends well below the cells' lowest transitions. The index is at 633 nm, from our DFT code's ε∞, with that spectrum's dispersion.", "check_against_measurements": {"summary": "Against measurements on dense films and bulk glasses of oxides and oxynitrides, this method's mean error, and its root-mean-square error in a change, were: density 1% low and 5% (45 cases); Young's modulus 18% low and 21% (29 cases); index 1% high and 3% (34 cases); dielectric constant κ 3% low and 37% (76 cases); Tauc gap 13% low and 23% (31 cases, and 1 with no value). Over amorphous materials of all sorts, they were 1% high and 2% for 50 bond lengths, and 1% high and 13% for 53 coordination numbers. No formation energy or thermal conductivity was compared. Those cases had ε∞ from VASP's finite field at one k-point, so the index and κ with our DFT code's ε∞ haven't been compared with measurements.", "properties": {"density": {"bar": "met", "least_change_taken_as_resolved": "12%"}, "Young's modulus": {"bar": "missed, with an error in a change of 21% (23% among films), against a bar of 11% and 64% for predicting no change", "least_change_taken_as_resolved": "26%"}, "refractive index": {"bar": "missed, with an error in a change of 4.1% among films, against a bar of 3.5% and 19% for predicting no change", "least_change_taken_as_resolved": "7%"}, "dielectric constant κ": {"bar": "missed, with an error in a change of 37% (45% among films), against a bar of 15% and 90% for predicting no change", "least_change_taken_as_resolved": "57%"}, "mean bond length": {"bar": "missed, with an error in a change of 2.7% among films, against a bar of 2% and 22% for predicting no change", "least_change_taken_as_resolved": "4%"}, "mean coordination number": {"bar": "missed, with an error in a change of 13% (15% among films), against a bar of 10% and 69% for predicting no change", "least_change_taken_as_resolved": "17%"}}}, "atoms_in_the_cell": {"Al": 3, "Ga": 5, "O": 56, "Sn": 4, "Zn": 36}, "density_g_per_cm3": 5.581, "youngs_modulus_gpa": 98.952, "mean_coordination": 4.312, "mean_bond_length_angstrom": 1.968, "formation_energy_ev_per_atom": -1.74, "static_dielectric_constant": 13.623, "refractive_index": 2.068, "bulk_modulus_gpa": 90.908, "shear_modulus_gpa": 37.522, "electronic_dielectric_constant": 4.075, "hse06_gap_between_levels_at_gamma_ev": 2.798, "failures": [], "structure_from_the_learned_potential": {"cubic_cell_side_angstrom": 10.8, "positions_angstrom": {"Al": [[10.01, 10.555, 3.758], [3.437, 10.636, 4.848], [0.163, 4.097, 7.752]], "Ga": [[5.821, 5.816, 10.126], [8.767, 6.627, 0.231], [7.448, 1.143, 3.568], [0.806, 1.176, 6.227], [6.754, 6.726, 2.579]], "O": [[4.015, 6.111, 9.755], [1.072, 9.797, 6.221], [4.301, 10.336, 6.366], [1.859, 7.607, 8.254], [7.199, 10.615, 7.859], [1.93, 1.572, 7.706], [9.449, 4.298, 3.41], [6.054, 7.921, 3.816], [3.225, 4.018, 5.638], [0.139, 0.184, 10.377], [10.756, 3.168, 6.255], [6.536, 4.897, 2.946], [2.647, 0.983, 1.258], [10.352, 1.176, 4.708], [5.641, 1.069, 10.205], [3.007, 10.473, 9.164], [10.417, 7.39, 10.603], [2.492, 8.395, 0.895], [6.595, 1.687, 2.013], [7.114, 10.369, 4.536], [8.438, 7.077, 1.962], [5.527, 6.607, 1.154], [1.516, 3.737, 3.356], [1.281, 6.691, 5.361], [3.87, 3.123, 2.372], [0.664, 7.01, 2.92], [1.819, 4.739, 7.985], [0.083, 2.572, 1.366], [2.753, 2.956, 10.309], [5.724, 4.098, 0.189], [8.872, 0.327, 2.562], [8.327, 6.412, 4.63], [9.697, 9.114, 4.841], [6.981, 8.175, 6.797], [4.249, 6.823, 6.486], [6.394, 5.173, 8.421], [2.304, 1.161, 5.009], [5.299, 9.805, 1.25], [7.709, 2.463, 4.847], [6.306, 4.742, 5.806], [10.69, 3.134, 9.193], [7.868, 2.858, 7.869], [4.625, 2.56, 8.02], [9.888, 5.475, 7.979], [1.373, 5.003, 0.632], [0.639, 9.868, 3.022], [5.321, 8.647, 9.182], [3.797, 5.957, 3.473], [8.076, 9.655, 10.498], [8.658, 4.745, 0.009], [8.385, 1.734, 10.581], [9.998, 0.727, 7.322], [7.41, 6.989, 9.85], [9.465, 8.618, 8.317], [2.976, 9.0, 4.259], [4.588, 0.413, 3.682]], "Sn": [[7.354, 8.79, 8.792], [7.771, 4.471, 4.443], [2.019, 3.013, 1.46], [1.014, 8.459, 4.477]], "Zn": [[8.309, 4.67, 8.755], [9.887, 9.669, 6.786], [3.893, 7.56, 8.489], [7.044, 0.159, 0.68], [2.039, 9.472, 7.842], [3.032, 2.749, 4.227], [4.564, 1.245, 1.925], [6.182, 6.448, 6.955], [4.32, 8.044, 0.921], [4.224, 7.575, 4.606], [4.677, 2.75, 10.025], [10.443, 4.004, 0.113], [10.744, 7.087, 8.551], [2.362, 6.205, 6.826], [2.51, 4.928, 9.826], [9.867, 1.422, 9.129], [1.965, 10.061, 1.614], [8.956, 2.105, 6.371], [2.897, 3.232, 7.316], [3.844, 0.789, 7.718], [1.872, 5.594, 3.792], [9.825, 1.041, 1.018], [5.707, 9.722, 3.162], [1.196, 6.98, 1.0], [4.616, 5.058, 4.978], [1.829, 1.173, 9.792], [9.742, 6.265, 3.27], [9.988, 9.323, 10.193], [7.382, 3.188, 0.72], [6.212, 10.171, 6.286], [7.167, 1.364, 8.97], [6.103, 3.52, 7.328], [7.844, 8.256, 4.988], [4.649, 10.196, 10.148], [4.795, 4.795, 1.99], [10.688, 3.031, 4.121]]}}, "structure_relaxed_by_dft": {"cubic_cell_side_angstrom": 10.732, "positions_angstrom": {"Al": [[9.817, 10.419, 3.689], [3.459, 10.609, 4.793], [0.243, 3.968, 7.752]], "Ga": [[5.776, 5.811, 10.048], [8.715, 6.575, 0.274], [7.292, 1.141, 3.582], [0.794, 1.241, 6.09], [6.662, 6.727, 2.571]], "O": [[3.975, 6.085, 9.693], [1.088, 9.76, 6.121], [4.264, 10.244, 6.332], [1.823, 7.581, 8.231], [7.148, 10.565, 7.832], [2.003, 1.625, 7.519], [9.259, 4.2, 3.147], [6.07, 7.832, 3.93], [3.395, 4.057, 5.533], [0.315, 0.044, 10.537], [10.687, 3.101, 6.254], [6.374, 4.929, 3.082], [2.675, 1.005, 1.451], [10.191, 1.16, 4.591], [5.53, 1.039, 10.256], [2.889, 10.476, 9.134], [10.352, 7.315, 10.555], [2.44, 8.405, 0.8], [6.545, 1.777, 2.012], [7.177, 10.286, 4.572], [8.374, 7.013, 2.016], [5.48, 6.62, 1.14], [1.467, 3.713, 3.326], [1.337, 6.715, 5.31], [3.875, 3.188, 2.372], [0.687, 6.959, 2.868], [1.874, 4.672, 7.908], [0.062, 2.497, 1.445], [2.745, 2.919, 10.235], [5.719, 4.104, 0.198], [8.694, 0.294, 2.486], [8.534, 6.263, 4.771], [9.644, 8.997, 4.804], [6.935, 8.105, 6.806], [4.191, 6.913, 6.542], [6.341, 5.115, 8.367], [2.264, 1.15, 4.856], [5.288, 9.741, 1.361], [7.59, 2.464, 4.858], [6.308, 4.757, 5.779], [0.087, 2.928, 9.209], [7.888, 2.787, 7.872], [4.708, 2.482, 7.989], [9.901, 5.322, 8.076], [1.36, 4.935, 0.629], [0.541, 9.81, 2.918], [5.275, 8.664, 9.212], [3.743, 6.034, 3.379], [8.053, 9.583, 10.472], [8.611, 4.682, 0.042], [8.303, 1.71, 10.494], [9.967, 0.697, 7.275], [7.372, 6.932, 9.795], [9.412, 8.548, 8.274], [3.016, 9.002, 4.143], [4.751, 0.519, 3.791]], "Sn": [[7.299, 8.753, 8.774], [7.78, 4.444, 4.438], [2.045, 2.966, 1.45], [1.046, 8.454, 4.368]], "Zn": [[8.222, 4.67, 8.712], [9.86, 9.579, 6.732], [3.846, 7.602, 8.493], [6.993, 0.132, 0.736], [1.98, 9.439, 7.785], [2.996, 2.765, 4.195], [4.558, 1.254, 1.981], [6.051, 6.4, 6.919], [4.226, 8.036, 1.053], [4.156, 7.527, 4.673], [4.655, 2.75, 10.004], [10.384, 3.949, 0.134], [10.686, 7.009, 8.524], [2.364, 6.19, 6.795], [2.504, 4.888, 9.758], [9.469, 1.571, 8.916], [1.671, 10.108, 1.301], [8.926, 2.061, 6.241], [3.042, 3.255, 7.192], [3.841, 0.747, 7.708], [1.869, 5.545, 3.787], [9.73, 0.961, 0.951], [5.72, 9.628, 3.254], [1.222, 6.937, 0.972], [4.771, 4.939, 4.612], [1.592, 1.345, 9.486], [9.746, 6.159, 3.232], [9.963, 9.259, 10.113], [7.371, 3.189, 0.793], [6.178, 10.046, 6.253], [6.895, 1.364, 8.918], [6.119, 3.486, 7.218], [7.876, 8.07, 5.055], [4.462, 10.141, 10.212], [4.724, 4.833, 1.868], [10.5, 2.786, 3.538]]}}, "run_times": ["r²SCAN response to a field in our DFT code, 4 runs (97 to 104 atoms): 25 to 29 s each on one H100."]}